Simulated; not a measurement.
{"formula": "ScPO4·2H2O", "space_group": "P2_1/c", "property": "infrared spectrum", "method": {"name": "r²SCAN, from the harmonic vibrations at Γ and the Born charges", "program": "dft", "known_error": "In our tests of r²SCAN on 200 measured infrared and Raman lines of 41 crystals, half of the frequencies were within 1.6% and nine in ten within 7%, soft ones worst, but no intensity was compared with a measurement."}, "notes": ["By symmetry, the optical modes are 36Ag + 36Bg, seen in Raman spectra alone; and 35Au + 34Bu, seen in infrared spectra alone.", "Only a few kinds of bond are examined in naming a mode's motion, so it may also stretch others.", "The lines are at their harmonic, transverse frequencies. Stability away from Γ wasn't calculated. Intensities are areas, averaged over directions and for a mole of the formula as it's written. A relative one has the largest as 100, and is null where symmetry forbids the line. Brackets give the direction of the field that is absorbed. Only the main shares of the kinetic energy are given.", "Harmonic stretches of bonds to H lie several per cent above the real ones.", "The remaining notes are on the crystal's structure and ground state.", "The gap in r²SCAN is typically 20 to 30% too narrow, by our tests."], "caution": "Some of these results are doubtful; see the notes after them.", "values": {"infrared_active_lines": 69, "strongest_line_cm-1": 3269, "its_intensity_km_per_mol": 1528, "total_intensity_km_per_mol": 13158, "highest_polar_longitudinal_frequency_cm-1": 3568, "lines": [{"frequency_cm-1": 48, "symmetry": "Ag", "relative_intensity": null, "raman_active": true, "kinetic_energy": "O 62%, Sc 26%"}, {"frequency_cm-1": 72, "symmetry": "Ag", "relative_intensity": null, "raman_active": true, "kinetic_energy": "O 66%, Sc 17%"}, {"frequency_cm-1": 81, "symmetry": "Ag", "relative_intensity": null, "raman_active": true, "kinetic_energy": "O 66%, Sc 16%, P 16%"}, {"frequency_cm-1": 84, "symmetry": "Bg", "relative_intensity": null, "raman_active": true, "kinetic_energy": "O 59%, Sc 23%, P 16%"}, {"frequency_cm-1": 86, "symmetry": "Bu (⊥ b)", "relative_intensity": 1, "raman_active": false, "kinetic_energy": "O 93%", "motion": "shifts H₂O groups"}, {"frequency_cm-1": 87, "symmetry": "Au (∥ b)", "relative_intensity": 0, "raman_active": false, "kinetic_energy": "O 88%", "motion": "shifts H₂O groups"}, {"frequency_cm-1": 94, "symmetry": "Bg", "relative_intensity": null, "raman_active": true, "kinetic_energy": "O 86%", "motion": "shifts H₂O groups"}, {"frequency_cm-1": 111, "symmetry": "Ag", "relative_intensity": null, "raman_active": true, "kinetic_energy": "O 77%"}, {"frequency_cm-1": 117, "symmetry": "Bu (⊥ b)", "relative_intensity": 0, "raman_active": false, "kinetic_energy": "O 94%", "motion": "shifts H₂O groups"}, {"frequency_cm-1": 118, "symmetry": "Au (∥ b)", "relative_intensity": 0, "raman_active": false, "kinetic_energy": "O 68%"}, {"frequency_cm-1": 128, "symmetry": "Au (∥ b)", "relative_intensity": 0, "raman_active": false, "kinetic_energy": "O 81%"}, {"frequency_cm-1": 133, "symmetry": "Bg", "relative_intensity": null, "raman_active": true, "kinetic_energy": "O 90%"}, {"frequency_cm-1": 133, "symmetry": "Ag", "relative_intensity": null, "raman_active": true, "kinetic_energy": "O 77%", "motion": "shifts H₂O groups"}, {"frequency_cm-1": 154, "symmetry": "Bg", "relative_intensity": null, "raman_active": true, "kinetic_energy": "O 82%"}, {"frequency_cm-1": 157, "symmetry": "Ag", "relative_intensity": null, "raman_active": true, "kinetic_energy": "O 92%", "motion": "turns PO₄ groups"}, {"frequency_cm-1": 165, "symmetry": "Au (∥ b)", "relative_intensity": 0, "raman_active": false, "kinetic_energy": "O 85%", "motion": "turns PO₄ groups"}, {"frequency_cm-1": 168, "symmetry": "Bu (⊥ b)", "relative_intensity": 1, "raman_active": false, "kinetic_energy": "O 90%"}, {"frequency_cm-1": 176, "symmetry": "Bg", "relative_intensity": null, "raman_active": true, "kinetic_energy": "O 78%"}, {"frequency_cm-1": 182, "symmetry": "Bg", "relative_intensity": null, "raman_active": true, "kinetic_energy": "O 76%"}, {"frequency_cm-1": 185, "symmetry": "Au (∥ b)", "relative_intensity": 0, "raman_active": false, "kinetic_energy": "O 67%, Sc 20%"}, {"frequency_cm-1": 186, "symmetry": "Bu (⊥ b)", "relative_intensity": 0, "raman_active": false, "kinetic_energy": "O 80%"}, {"frequency_cm-1": 189, "symmetry": "Ag", "relative_intensity": null, "raman_active": true, "kinetic_energy": "O 83%", "motion": "shifts H₂O groups"}, {"frequency_cm-1": 197, "symmetry": "Bu (⊥ b)", "relative_intensity": 1, "raman_active": false, "kinetic_energy": "O 83%", "motion": "turns PO₄ groups"}, {"frequency_cm-1": 202, "symmetry": "Au (∥ b)", "relative_intensity": 0, "raman_active": false, "kinetic_energy": "O 79%", "motion": "shifts H₂O groups"}, {"frequency_cm-1": 202, "symmetry": "Ag", "relative_intensity": null, "raman_active": true, "kinetic_energy": "O 90%"}, {"frequency_cm-1": 205, "symmetry": "Bg", "relative_intensity": null, "raman_active": true, "kinetic_energy": "O 60%, Sc 33%"}, {"frequency_cm-1": 216, "symmetry": "Bu (⊥ b)", "relative_intensity": 0, "raman_active": false, "kinetic_energy": "O 80%", "motion": "shifts H₂O groups"}, {"frequency_cm-1": 222, "symmetry": "Ag", "relative_intensity": null, "raman_active": true, "kinetic_energy": "O 64%, Sc 26%", "motion": "shifts H₂O groups"}, {"frequency_cm-1": 223, "symmetry": "Au (∥ b)", "relative_intensity": 0, "raman_active": false, "kinetic_energy": "O 64%, Sc 30%"}, {"frequency_cm-1": 228, "symmetry": "Bg", "relative_intensity": null, "raman_active": true, "kinetic_energy": "O 87%"}, {"frequency_cm-1": 234, "symmetry": "Au (∥ b)", "relative_intensity": 0, "raman_active": false, "kinetic_energy": "O 84%"}, {"frequency_cm-1": 253, "symmetry": "Bg", "relative_intensity": null, "raman_active": true, "kinetic_energy": "O 58%, Sc 30%"}, {"frequency_cm-1": 255, "symmetry": "Bu (⊥ b)", "relative_intensity": 2, "raman_active": false, "kinetic_energy": "O 69%, Sc 20%", "motion": "shifts H₂O groups"}, {"frequency_cm-1": 255, "symmetry": "Bg", "relative_intensity": null, "raman_active": true, "kinetic_energy": "O 79%", "motion": "shifts H₂O groups"}, {"frequency_cm-1": 257, "symmetry": "Bu (⊥ b)", "relative_intensity": 2, "raman_active": false, "kinetic_energy": "O 70%, P 20%"}, {"frequency_cm-1": 259, "symmetry": "Au (∥ b)", "relative_intensity": 0, "raman_active": false, "kinetic_energy": "O 83%", "motion": "turns PO₄ groups"}, {"frequency_cm-1": 263, "symmetry": "Ag", "relative_intensity": null, "raman_active": true, "kinetic_energy": "O 76%, Sc 15%", "motion": "turns PO₄ groups"}, {"frequency_cm-1": 271, "symmetry": "Au (∥ b)", "relative_intensity": 0, "raman_active": false, "kinetic_energy": "O 60%, Sc 28%"}, {"frequency_cm-1": 277, "symmetry": "Bg", "relative_intensity": null, "raman_active": true, "kinetic_energy": "O 64%, Sc 24%"}, {"frequency_cm-1": 292, "symmetry": "Bu (⊥ b)", "relative_intensity": 20, "raman_active": false, "kinetic_energy": "Sc 47%, O 46%"}, {"frequency_cm-1": 303, "symmetry": "Ag", "relative_intensity": null, "raman_active": true, "kinetic_energy": "Sc 54%, O 41%"}, {"frequency_cm-1": 309, "symmetry": "Ag", "relative_intensity": null, "raman_active": true, "kinetic_energy": "O 57%, Sc 32%"}, {"frequency_cm-1": 313, "symmetry": "Au (∥ b)", "relative_intensity": 12, "raman_active": false, "kinetic_energy": "Sc 50%, O 46%"}, {"frequency_cm-1": 317, "symmetry": "Bg", "relative_intensity": null, "raman_active": true, "kinetic_energy": "O 43%, Sc 39%"}, {"frequency_cm-1": 323, "symmetry": "Au (∥ b)", "relative_intensity": 21, "raman_active": false, "kinetic_energy": "O 60%, Sc 27%"}, {"frequency_cm-1": 326, "symmetry": "Bu (⊥ b)", "relative_intensity": 13, "raman_active": false, "kinetic_energy": "O 68%, Sc 24%"}, {"frequency_cm-1": 330, "symmetry": "Ag", "relative_intensity": null, "raman_active": true, "kinetic_energy": "O 68%, Sc 22%"}, {"frequency_cm-1": 334, "symmetry": "Bg", "relative_intensity": null, "raman_active": true, "kinetic_energy": "O 61%, Sc 31%"}, {"frequency_cm-1": 347, "symmetry": "Bu (⊥ b)", "relative_intensity": 18, "raman_active": false, "kinetic_energy": "Sc 55%, O 40%", "motion": "stretches Sc–O"}, {"frequency_cm-1": 375, "symmetry": "Au (∥ b)", "relative_intensity": 0, "raman_active": false, "kinetic_energy": "O 93%", "motion": "bends PO₄ groups"}, {"frequency_cm-1": 381, "symmetry": "Bg", "relative_intensity": null, "raman_active": true, "kinetic_energy": "O 86%", "motion": "bends PO₄ groups"}, {"frequency_cm-1": 385, "symmetry": "Ag", "relative_intensity": null, "raman_active": true, "kinetic_energy": "O 94%", "motion": "bends PO₄ groups"}, {"frequency_cm-1": 386, "symmetry": "Bu (⊥ b)", "relative_intensity": 2, "raman_active": false, "kinetic_energy": "O 94%", "motion": "bends PO₄ groups"}, {"frequency_cm-1": 407, "symmetry": "Au (∥ b)", "relative_intensity": 0, "raman_active": false, "kinetic_energy": "O 74%", "motion": "shifts H₂O groups"}, {"frequency_cm-1": 408, "symmetry": "Bu (⊥ b)", "relative_intensity": 8, "raman_active": false, "kinetic_energy": "O 72%", "motion": "shifts H₂O groups"}, {"frequency_cm-1": 413, "symmetry": "Bg", "relative_intensity": null, "raman_active": true, "kinetic_energy": "O 75%, Sc 18%", "motion": "stretches Sc–O"}, {"frequency_cm-1": 425, "symmetry": "Ag", "relative_intensity": null, "raman_active": true, "kinetic_energy": "O 81%", "motion": "shifts H₂O groups"}, {"frequency_cm-1": 430, "symmetry": "Ag", "relative_intensity": null, "raman_active": true, "kinetic_energy": "O 73%", "motion": "stretches Sc–O"}, {"frequency_cm-1": 434, "symmetry": "Au (∥ b)", "relative_intensity": 3, "raman_active": false, "kinetic_energy": "O 82%", "motion": "stretches Sc–O"}, {"frequency_cm-1": 449, "symmetry": "Bu (⊥ b)", "relative_intensity": 3, "raman_active": false, "kinetic_energy": "O 87%", "motion": "bends PO₄ groups"}, {"frequency_cm-1": 449, "symmetry": "Bg", "relative_intensity": null, "raman_active": true, "kinetic_energy": "O 74%", "motion": "shifts H₂O groups"}, {"frequency_cm-1": 460, "symmetry": "Bu (⊥ b)", "relative_intensity": 1, "raman_active": false, "kinetic_energy": "O 72%, Sc 20%", "motion": "stretches Sc–O"}, {"frequency_cm-1": 462, "symmetry": "Bg", "relative_intensity": null, "raman_active": true, "kinetic_energy": "O 82%", "motion": "stretches Sc–O"}, {"frequency_cm-1": 466, "symmetry": "Au (∥ b)", "relative_intensity": 0, "raman_active": false, "kinetic_energy": "O 80%", "motion": "stretches Sc–O"}, {"frequency_cm-1": 473, "symmetry": "Ag", "relative_intensity": null, "raman_active": true, "kinetic_energy": "O 78%", "motion": "shifts H₂O groups"}, {"frequency_cm-1": 504, "symmetry": "Bg", "relative_intensity": null, "raman_active": true, "kinetic_energy": "H 89%", "motion": "turns H₂O groups"}, {"frequency_cm-1": 505, "symmetry": "Ag", "relative_intensity": null, "raman_active": true, "kinetic_energy": "H 79%, O 17%", "motion": "turns H₂O groups"}, {"frequency_cm-1": 513, "symmetry": "Bu (⊥ b)", "relative_intensity": 2, "raman_active": false, "kinetic_energy": "H 80%", "motion": "turns H₂O groups"}, {"frequency_cm-1": 523, "symmetry": "Au (∥ b)", "relative_intensity": 0, "raman_active": false, "kinetic_energy": "H 89%", "motion": "turns H₂O groups"}, {"frequency_cm-1": 550, "symmetry": "Bu (⊥ b)", "relative_intensity": 2, "raman_active": false, "kinetic_energy": "O 49%, P 23%, H 20%", "motion": "bends PO₄ groups"}, {"frequency_cm-1": 552, "symmetry": "Ag", "relative_intensity": null, "raman_active": true, "kinetic_energy": "O 53%, P 23%, H 21%", "motion": "bends PO₄ groups"}, {"frequency_cm-1": 554, "symmetry": "Au (∥ b)", "relative_intensity": 8, "raman_active": false, "kinetic_energy": "O 59%, P 25%", "motion": "bends PO₄ groups"}, {"frequency_cm-1": 559, "symmetry": "Bu (⊥ b)", "relative_intensity": 7, "raman_active": false, "kinetic_energy": "O 54%, H 24%, P 20%", "motion": "bends PO₄ groups"}, {"frequency_cm-1": 559, "symmetry": "Ag", "relative_intensity": null, "raman_active": true, "kinetic_energy": "O 58%, P 25%", "motion": "bends PO₄ groups"}, {"frequency_cm-1": 567, "symmetry": "Bg", "relative_intensity": null, "raman_active": true, "kinetic_energy": "O 60%, P 25%", "motion": "bends PO₄ groups"}, {"frequency_cm-1": 570, "symmetry": "Ag", "relative_intensity": null, "raman_active": true, "kinetic_energy": "O 51%, P 22%, H 21%", "motion": "bends PO₄ groups"}, {"frequency_cm-1": 572, "symmetry": "Bg", "relative_intensity": null, "raman_active": true, "kinetic_energy": "O 63%, P 29%", "motion": "bends PO₄ groups"}, {"frequency_cm-1": 577, "symmetry": "Au (∥ b)", "relative_intensity": 0, "raman_active": false, "kinetic_energy": "O 57%, P 25%", "motion": "bends PO₄ groups"}, {"frequency_cm-1": 579, "symmetry": "Bu (⊥ b)", "relative_intensity": 11, "raman_active": false, "kinetic_energy": "O 61%, P 24%", "motion": "bends PO₄ groups"}, {"frequency_cm-1": 596, "symmetry": "Au (∥ b)", "relative_intensity": 19, "raman_active": false, "kinetic_energy": "O 58%, P 23%", "motion": "bends PO₄ groups"}, {"frequency_cm-1": 618, "symmetry": "Bg", "relative_intensity": null, "raman_active": true, "kinetic_energy": "O 52%, H 27%", "motion": "bends PO₄ groups"}, {"frequency_cm-1": 638, "symmetry": "Au (∥ b)", "relative_intensity": 2, "raman_active": false, "kinetic_energy": "H 95%", "motion": "turns H₂O groups"}, {"frequency_cm-1": 642, "symmetry": "Bg", "relative_intensity": null, "raman_active": true, "kinetic_energy": "H 85%", "motion": "turns H₂O groups"}, {"frequency_cm-1": 642, "symmetry": "Bu (⊥ b)", "relative_intensity": 8, "raman_active": false, "kinetic_energy": "H 90%", "motion": "turns H₂O groups"}, {"frequency_cm-1": 645, "symmetry": "Ag", "relative_intensity": null, "raman_active": true, "kinetic_energy": "H 85%", "motion": "turns H₂O groups"}, {"frequency_cm-1": 666, "symmetry": "Ag", "relative_intensity": null, "raman_active": true, "kinetic_energy": "H 80%, O 16%", "motion": "turns H₂O groups"}, {"frequency_cm-1": 674, "symmetry": "Bu (⊥ b)", "relative_intensity": 13, "raman_active": false, "kinetic_energy": "H 74%, O 21%", "motion": "turns H₂O groups"}, {"frequency_cm-1": 680, "symmetry": "Au (∥ b)", "relative_intensity": 12, "raman_active": false, "kinetic_energy": "H 82%", "motion": "turns H₂O groups"}, {"frequency_cm-1": 702, "symmetry": "Bg", "relative_intensity": null, "raman_active": true, "kinetic_energy": "H 87%", "motion": "turns H₂O groups"}, {"frequency_cm-1": 704, "symmetry": "Au (∥ b)", "relative_intensity": 0, "raman_active": false, "kinetic_energy": "H 86%", "motion": "turns H₂O groups"}, {"frequency_cm-1": 712, "symmetry": "Bu (⊥ b)", "relative_intensity": 0, "raman_active": false, "kinetic_energy": "H 82%, O 15%", "motion": "turns H₂O groups"}, {"frequency_cm-1": 729, "symmetry": "Au (∥ b)", "relative_intensity": 0, "raman_active": false, "kinetic_energy": "H 83%", "motion": "turns H₂O groups"}, {"frequency_cm-1": 730, "symmetry": "Bg", "relative_intensity": null, "raman_active": true, "kinetic_energy": "H 75%, O 21%", "motion": "turns H₂O groups"}, {"frequency_cm-1": 732, "symmetry": "Ag", "relative_intensity": null, "raman_active": true, "kinetic_energy": "H 83%", "motion": "turns H₂O groups"}, {"frequency_cm-1": 735, "symmetry": "Bu (⊥ b)", "relative_intensity": 8, "raman_active": false, "kinetic_energy": "H 84%", "motion": "turns H₂O groups"}, {"frequency_cm-1": 745, "symmetry": "Bg", "relative_intensity": null, "raman_active": true, "kinetic_energy": "H 83%", "motion": "turns H₂O groups"}, {"frequency_cm-1": 759, "symmetry": "Ag", "relative_intensity": null, "raman_active": true, "kinetic_energy": "H 83%, O 15%", "motion": "turns H₂O groups"}, {"frequency_cm-1": 805, "symmetry": "Au (∥ b)", "relative_intensity": 10, "raman_active": false, "kinetic_energy": "H 85%", "motion": "turns H₂O groups"}, {"frequency_cm-1": 808, "symmetry": "Ag", "relative_intensity": null, "raman_active": true, "kinetic_energy": "H 84%", "motion": "turns H₂O groups"}, {"frequency_cm-1": 811, "symmetry": "Bg", "relative_intensity": null, "raman_active": true, "kinetic_energy": "H 88%", "motion": "turns H₂O groups"}, {"frequency_cm-1": 812, "symmetry": "Bu (⊥ b)", "relative_intensity": 8, "raman_active": false, "kinetic_energy": "H 89%", "motion": "turns H₂O groups"}, {"frequency_cm-1": 994, "symmetry": "Bu (⊥ b)", "relative_intensity": 64, "raman_active": false, "kinetic_energy": "O 63%, P 35%", "motion": "stretches P–O antisymmetrically"}, {"frequency_cm-1": 995, "symmetry": "Ag", "relative_intensity": null, "raman_active": true, "kinetic_energy": "O 70%, P 29%", "motion": "stretches P–O antisymmetrically"}, {"frequency_cm-1": 996, "symmetry": "Bg", "relative_intensity": null, "raman_active": true, "kinetic_energy": "O 63%, P 36%", "motion": "stretches P–O antisymmetrically"}, {"frequency_cm-1": 997, "symmetry": "Au (∥ b)", "relative_intensity": 7, "raman_active": false, "kinetic_energy": "O 77%, P 22%", "motion": "stretches P–O"}, {"frequency_cm-1": 1000, "symmetry": "Au (∥ b)", "relative_intensity": 3, "raman_active": false, "kinetic_energy": "O 71%, P 27%", "motion": "stretches P–O"}, {"frequency_cm-1": 1001, "symmetry": "Ag", "relative_intensity": null, "raman_active": true, "kinetic_energy": "O 62%, P 37%", "motion": "stretches P–O antisymmetrically"}, {"frequency_cm-1": 1001, "symmetry": "Bg", "relative_intensity": null, "raman_active": true, "kinetic_energy": "O 85%", "motion": "stretches P–O"}, {"frequency_cm-1": 1005, "symmetry": "Au (∥ b)", "relative_intensity": 61, "raman_active": false, "kinetic_energy": "O 64%, P 34%", "motion": "stretches P–O antisymmetrically"}, {"frequency_cm-1": 1007, "symmetry": "Bu (⊥ b)", "relative_intensity": 47, "raman_active": false, "kinetic_energy": "O 74%, P 23%", "motion": "stretches P–O"}, {"frequency_cm-1": 1010, "symmetry": "Bu (⊥ b)", "relative_intensity": 46, "raman_active": false, "kinetic_energy": "O 74%, P 23%", "motion": "stretches P–O"}, {"frequency_cm-1": 1011, "symmetry": "Ag", "relative_intensity": null, "raman_active": true, "kinetic_energy": "O 73%, P 26%", "motion": "stretches P–O"}, {"frequency_cm-1": 1023, "symmetry": "Ag", "relative_intensity": null, "raman_active": true, "kinetic_energy": "O 65%, P 33%", "motion": "stretches P–O antisymmetrically"}, {"frequency_cm-1": 1036, "symmetry": "Bg", "relative_intensity": null, "raman_active": true, "kinetic_energy": "O 60%, P 36%", "motion": "stretches P–O antisymmetrically"}, {"frequency_cm-1": 1104, "symmetry": "Au (∥ b)", "relative_intensity": 4, "raman_active": false, "kinetic_energy": "O 62%, P 38%", "motion": "stretches P–O antisymmetrically"}, {"frequency_cm-1": 1107, "symmetry": "Bg", "relative_intensity": null, "raman_active": true, "kinetic_energy": "O 62%, P 37%", "motion": "stretches P–O antisymmetrically"}, {"frequency_cm-1": 1115, "symmetry": "Bu (⊥ b)", "relative_intensity": 2, "raman_active": false, "kinetic_energy": "O 60%, P 39%", "motion": "stretches P–O antisymmetrically"}, {"frequency_cm-1": 1649, "symmetry": "Ag", "relative_intensity": null, "raman_active": true, "kinetic_energy": "H 93%", "motion": "bends H₂O groups"}, {"frequency_cm-1": 1649, "symmetry": "Bu (⊥ b)", "relative_intensity": 14, "raman_active": false, "kinetic_energy": "H 93%", "motion": "bends H₂O groups"}, {"frequency_cm-1": 1650, "symmetry": "Au (∥ b)", "relative_intensity": 2, "raman_active": false, "kinetic_energy": "H 93%", "motion": "bends H₂O groups"}, {"frequency_cm-1": 1655, "symmetry": "Bg", "relative_intensity": null, "raman_active": true, "kinetic_energy": "H 93%", "motion": "bends H₂O groups"}, {"frequency_cm-1": 1656, "symmetry": "Ag", "relative_intensity": null, "raman_active": true, "kinetic_energy": "H 93%", "motion": "bends H₂O groups"}, {"frequency_cm-1": 1659, "symmetry": "Bu (⊥ b)", "relative_intensity": 10, "raman_active": false, "kinetic_energy": "H 93%", "motion": "bends H₂O groups"}, {"frequency_cm-1": 1665, "symmetry": "Bg", "relative_intensity": null, "raman_active": true, "kinetic_energy": "H 93%", "motion": "bends H₂O groups"}, {"frequency_cm-1": 1667, "symmetry": "Au (∥ b)", "relative_intensity": 0, "raman_active": false, "kinetic_energy": "H 93%", "motion": "bends H₂O groups"}, {"frequency_cm-1": 3269, "symmetry": "Au (∥ b)", "relative_intensity": 100, "raman_active": false, "kinetic_energy": "H 94%", "motion": "stretches O–H"}, {"frequency_cm-1": 3269, "symmetry": "Ag", "relative_intensity": null, "raman_active": true, "kinetic_energy": "H 94%", "motion": "stretches O–H"}, {"frequency_cm-1": 3290, "symmetry": "Bg", "relative_intensity": null, "raman_active": true, "kinetic_energy": "H 94%", "motion": "stretches O–H"}, {"frequency_cm-1": 3308, "symmetry": "Bu (⊥ b)", "relative_intensity": 23, "raman_active": false, "kinetic_energy": "H 94%", "motion": "stretches O–H"}, {"frequency_cm-1": 3413, "symmetry": "Ag", "relative_intensity": null, "raman_active": true, "kinetic_energy": "H 94%", "motion": "stretches O–H"}, {"frequency_cm-1": 3413, "symmetry": "Au (∥ b)", "relative_intensity": 4, "raman_active": false, "kinetic_energy": "H 94%", "motion": "stretches O–H"}, {"frequency_cm-1": 3413, "symmetry": "Bg", "relative_intensity": null, "raman_active": true, "kinetic_energy": "H 94%", "motion": "stretches O–H"}, {"frequency_cm-1": 3414, "symmetry": "Bu (⊥ b)", "relative_intensity": 94, "raman_active": false, "kinetic_energy": "H 94%", "motion": "stretches O–H"}, {"frequency_cm-1": 3455, "symmetry": "Bu (⊥ b)", "relative_intensity": 62, "raman_active": false, "kinetic_energy": "H 95%", "motion": "stretches O–H"}, {"frequency_cm-1": 3457, "symmetry": "Au (∥ b)", "relative_intensity": 16, "raman_active": false, "kinetic_energy": "H 95%", "motion": "stretches O–H"}, {"frequency_cm-1": 3458, "symmetry": "Ag", "relative_intensity": null, "raman_active": true, "kinetic_energy": "H 95%", "motion": "stretches O–H"}, {"frequency_cm-1": 3465, "symmetry": "Bg", "relative_intensity": null, "raman_active": true, "kinetic_energy": "H 95%", "motion": "stretches O–H"}, {"frequency_cm-1": 3539, "symmetry": "Bu (⊥ b)", "relative_intensity": 77, "raman_active": false, "kinetic_energy": "H 94%", "motion": "stretches O–H"}, {"frequency_cm-1": 3540, "symmetry": "Ag", "relative_intensity": null, "raman_active": true, "kinetic_energy": "H 94%", "motion": "stretches O–H"}, {"frequency_cm-1": 3549, "symmetry": "Bg", "relative_intensity": null, "raman_active": true, "kinetic_energy": "H 94%", "motion": "stretches O–H"}, {"frequency_cm-1": 3552, "symmetry": "Au (∥ b)", "relative_intensity": 0, "raman_active": false, "kinetic_energy": "H 94%", "motion": "stretches O–H"}]}, "structure": {"cell": {"a": 5.423, "b": 10.295, "c": 10.239, "beta": 119.6}, "sites": [["Sc", "4e", 0.1201, 0.1733, 0.2047], ["H", "4e", 0.0959, 0.0435, 0.7543], ["H", "4e", 0.3607, 0.1616, 0.5248], ["H", "4e", 0.3599, 0.5454, 0.2899], ["H", "4e", 0.412, 0.6897, 0.0226], ["P", "4e", 0.269, 0.6457, 0.6792], ["O", "4e", 0.0783, 0.6777, 0.747], ["O", "4e", 0.1454, 0.7046, 0.5212], ["O", "4e", 0.1601, 0.5475, 0.2639], ["O", "4e", 0.2935, 0.497, 0.6735], ["O", "4e", 0.4023, 0.1495, 0.4432], ["O", "4e", 0.4347, 0.2046, 0.7188]], "relaxed_in": "r²SCAN", "starting_structure": "a measured one from the Crystallography Open Database"}, "ground_state": {"method": "r²SCAN", "program": "dft", "energy_above_hull_meV_per_atom": 3, "magnetic_order": "none"}, "notes_on_the_results": {"notes": ["The second strongest line, at 3414 cm⁻¹, is 94% as strong as the strongest, so a small error could make them change places.", "The Born charges, as means over directions and each element's atoms, are 3.86 for Sc, 0.62 for H, 3.91 for P and −1.71 for O. A line's dipole needn't follow from the mean Born charges, since their principal values run from 0.27 to 1.36 for H and from −3.36 to −0.68 for O."]}, "run_times": {"this_property": ["r²SCAN DFPT Γ-point phonons, permittivity and Born charges with their ground state (48 atoms, 24 k-points, further k-points of its own for the field's response): 2.9 min on 16 vCPUs (Intel Xeon)."]}}